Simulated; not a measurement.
{"formula": "YOF", "space_group": "Pnma", "property": "point defect", "of": {"defect": "Hf on Y's site"}, "method": {"name": "r²SCAN supercell at one k-point, searched from several starting structures in PBEsol, relaxed in VASP, given its energies by single points in our DFT code, corrected for its size, and set against HSE06's band edges", "program": "VASP 6.6.1 for the supercells' structures, with our DFT code for their energies, our DFT code for the band edges and the permittivity, and pydefect 0.10.1 for the correction", "known_error": "Twenty donors' levels were 0.15 eV from measured ones on average, but the seven deeper than 0.1 eV were 0.4 off and the worst 1.4; formation energies were 0.5 eV off for Schottky and Frenkel pairs, nearly all in halides, and a like calculation of neutral oxygen vacancies was 0.8 eV off. All those tests but the oxygen vacancies' had VASP's energies for the supercells, and not our DFT code's. The cells weren't relaxed again in our DFT code, which would usually change the energies only slightly."}, "notes": ["Charges from +1 to −3 were calculated, in a supercell of 96 atoms whose images lie 11.0 Å apart. There, at one mean-value k-point, away from Γ, VASP relaxed 21 defect structures with PBEsol, and then, with r²SCAN, the best at each charge that the defect held. A relaxation stops, often at its first step in the second functional, once it is predicted to gain under 4 meV more in the first or 8 meV in the second, and that gain is counted. One that runs out of steps may have up to 50 meV left. The size correction (after Kumagai and Oba) uses a static permittivity of 8.4 to 13.8 by axis.", "Each charge's spin was chosen at a k-point that splits degenerate levels, and in PBEsol unless another came close there, so a higher one may be the true one. Only the nearest neighbours are listed, so longer bonds may be left out. HSE06 often makes so wide a gap too narrow, by a few tenths of an eV or, in the widest, by over 2 eV, so levels may lie further from one edge or both than is given, and one just inside the true gap may be missed. The edges' error also passes into the formation energies of charged states, and of those with a shallow or localised carrier.", "Spin–orbit coupling is left out, though it is strong in the 5d shell of Hf, so any level or spin that involves that shell is less sure.", "The remaining notes are on the crystal's structure and ground state.", "The gap in r²SCAN is typically 20 to 30% too narrow, by our tests."], "caution": "Some of these results are doubtful; see the notes after them.", "structure": {"cell": {"a": 10.961, "b": 3.697, "c": 4.064}, "sites": [["Y", "4c", 0.1014, 0.25, 0.2467], ["O", "4c", 0.0165, 0.25, 0.7449], ["F", "4c", 0.2736, 0.25, 0.5884]], "relaxed_in": "r²SCAN", "starting_structure": "a calculated one from the Alexandria database"}, "values": {"host_band_gap_eV": 6.66, "stable_charges": [1], "further_charges_may_be_stable": true, "transition_levels": [], "formation_energy_with_fermi_level_at_valence_band_top_eV": {"+1": -3.82}, "formation_energy_with_fermi_level_in_mid_gap_eV": -0.49, "growth_for_these_energies": {"favours_the_defect": "most", "chemical_potentials_from_elements_at_0_K_eV": {"Hf": -0.05, "Y": -1.16}, "in_equilibrium_with": ["solid Hf₆O (structure by analogy)", "solid Y₃O₂F₅ (structure by analogy)", "solid Y₄Hf₃O₁₂ from our own calculations"]}}, "ground_state": {"method": "r²SCAN", "program": "our DFT code", "energy_above_hull_meV_per_atom": 19, "magnetic_order": "none"}, "notes_on_the_results": {"notes": ["Aligned by the mean electrostatic potential, HSE06's valence-band top lies 0.73 eV below r²SCAN's, and its conduction-band bottom 0.32 eV above r²SCAN's, whose gap is 5.61 eV with the supercell's settings. Unless it is said below, a deep level stays put while those edges move, so its depth changes by that edge's shift.", "The formation energies and levels are from single points in our DFT code with r²SCAN, at the same k-point, on the structures that VASP relaxed: the perfect cell's and the defect's at charges of +1, 0, −1, −2 and −3. The elements' energies are our DFT code's too, as the chemical potentials are. The structures, the spins, the orbitals that decide which states count and the relaxation that follows a capture are VASP's. So are r²SCAN's own gap and band edges above.", "At a charge of +1, it has 4 O at 2.06 to 2.10 Å and 3 F at 2.22 to 2.25 Å, where Y had 4 O at 2.23 to 2.26 Å and 3 F at 2.34 to 2.39 Å. At a charge of −1, it has 4 O at 2.03 to 2.23 Å and 2 F at 2.30 to 2.35 Å, where Y had 4 O at 2.23 to 2.26 Å and 3 F at 2.34 to 2.39 Å (of which 1 F is now 4.31 Å away), and one F atom has moved 2.0 Å away from the defect's site. At a charge of −2, with one unpaired electron and 47% of the atoms' spin on one Y and one Hf, it has 4 O at 2.04 to 2.32 Å and 2 F at 2.28 to 2.39 Å, where Y had 4 O at 2.23 to 2.26 Å and 3 F at 2.34 to 2.39 Å (of which 1 F is now 4.22 Å away), and one F atom has moved 2.0 Å away from the defect's site. At a charge of −3, it has 4 O at 2.05 to 2.47 Å and 2 F at 2.29 to 2.36 Å, where Y had 4 O at 2.23 to 2.26 Å and 3 F at 2.34 to 2.39 Å (of which 1 F is now 4.19 Å away), and one F atom has moved 2.0 Å away from the defect's site.", "The following capture's numbers are only for information, and aren't settled, since the energy of one of its two charges isn't. At a charge of −1 the defect can capture a hole from the valence-band top, which frees 5.35 eV. The atoms then rearrange, by 11.3 amu^½ Å in mass-weighted distance, and give 1.34 eV to phonons, so the emission peaks at 4.00 eV. Of that relaxation, 0.38 eV is the correction for the cell's size, mostly for the ions' polarisation beyond it. The motion and its forces are only those within the cell. An atom moves by 1.5 Å or more, so that distance is too long if a like site lies nearer. By the forces that set off that motion, the phonons' mean energy is 41 meV, and so the Huang–Rhys factor is 32. That makes the band 0.55 eV wide at half its height in the cold, and 0.68 eV at 300 K. The two states' parabolas cross 3.0 eV up, which is the classical barrier to capture without light. Any error in HSE06's gap passes into these energies. This capture is at the level (0/−1), 5.35 eV above the valence-band top and 1.31 eV below the conduction-band bottom. That isn't among the levels above, since the state at a charge of 0 misses being stable by 0.25 eV where it comes nearest. In that state, with one unpaired electron and 59% of the atoms' spin on two Y, it has 4 O at 2.03 to 2.08 Å and 3 F at 2.23 to 2.26 Å, where Y had 4 O at 2.23 to 2.26 Å and 3 F at 2.34 to 2.39 Å.", "At a charge of −3 at least one starting structure didn't settle, or rearranged the whole cell, and is left out. Where Hf has a partly filled d or f shell, its levels are less sure, since r²SCAN misplaces such a shell.", "At a charge of −1, but for the move of the conduction-band bottom to HSE06's, electrons are bound hardly more deeply than in the perfect crystal, if at all, and may lie on the host. So that charge isn't counted. Whether a charge more negative than +1 is stable isn't known, since that turns on an energy that this method can't give.", "These numbers aren't settled, and are only for information. With the Fermi level at the valence-band top, the formation energy came out at 2.02 eV at a charge of 0, 7.36 eV at −1, 13.30 eV at −2 and 19.70 eV at −3. Counted from the valence-band top, the runs put the level (+1/−1) at 5.59 eV, the level (−1/−2) at 5.94 eV and the level (−2/−3) at 6.39 eV.", "F₂ and O₂ are taken as no richer than at 1000 K and 1 bar, and all else is at 0 K. With the Fermi level less than 3.82 eV above the valence-band top its energy is below zero, so it would form until it had pushed the Fermi level back.", "The remaining notes are on the crystal's structure and ground state.", "The crystal lies 19 meV per atom above another structure of this formula, a measured one (COD 2106385) in space group R-3m."]}, "run_times": {"this_property": ["Our DFT code, r²SCAN single point (12 atoms, 60 k-points): 7 s on 4 vCPUs (AMD EPYC).", "Our DFT code, HSE06 single point (12 atoms, 36 k-points): 25 s on 16 vCPUs (AMD EPYC).", "Our DFT code, r²SCAN single point with band energies (12 atoms, 120 k-points, bands at 4 k-points): 13 s on 4 vCPUs (AMD EPYC).", "Our DFT code, r²SCAN DFPT Γ-point phonons, permittivity and Born charges with their ground state (12 atoms, 60 k-points, further k-points of its own for the field's response): 19 s on 16 vCPUs (AMD EPYC).", "pydefect, finite-size charge corrections, 24 runs: 2 to 4 s each on 4 vCPUs (AMD EPYC), summing to 54 s.", "Our DFT code, r²SCAN single point, 6 runs (96 atoms, 1 k-point): from 34 s to 94 s (spin-polarised, charged cell) on 4 vCPUs (Intel Xeon), summing to 5.8 min.", "Its runs, timed or not, include those on the perfect crystal, and any on an element, but not those behind its hull of competing phases."]}}